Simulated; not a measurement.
{"formula": "MgFePd2", "space_group": "P4/mmm", "property": "electric field gradients and quadrupole couplings", "method": {"name": "r²SCAN", "program": "our DFT code", "known_error": "In our tests on 74 crystals, none a known magnet or with a U, 83 quadrupole couplings lay typically 10% from the measured ones, but small ones can be far off, and in four salts with nearly degenerate d orbitals Fe's Mössbauer splittings were mostly 1.6 to 3 times too large."}, "notes": ["The gradients are for atoms at rest. Vzz is the tensor's principal value of largest size. A coupling is the size of eQVzz/h, for the isotope's tabulated quadrupole moment Q (Stone, IAEA, INDC(NDS)-0833, 2021).", "The gradient at Pd is what is left of large parts that cancel. In our repeats of gradients over 0.3 × 10²¹ V/m² that passed our other checks, our DFT code's and VASP's sizes differed by over a quarter at 3 of 36 sites of Pd and 12 of 55 of Pt.", "The gradients are those of the magnetic state, whose order, uneven filling of the orbitals or slight distortion can give a site a gradient or an asymmetry that the structure's symmetry forbids. Where it makes a site's atoms differ, the largest is given. An NQR line leaves out the hyperfine field of that order, which would split it.", "The remaining notes are on the crystal's structure and ground state.", "r²SCAN puts the magnetic metals Cr, Fe and Co too low in energy beside many of their compounds, so one that has been made can seem unstable, most of all where that element is among its competing phases.", "r²SCAN can give a metal moments that are too large, or that the real one lacks, and can choose the wrong order."], "caution": "Some of these results are doubtful; see the notes after them.", "structure": {"cell": {"a": 2.965, "c": 6.784}, "sites": [["Mg", "1a", 0, 0, 0], ["Fe", "1b", 0, 0, 0.5], ["Pd", "2h", 0.5, 0.5, 0.2678]], "relaxed_in": "r²SCAN", "starting_structure": "a calculated one from the Alexandria database"}, "values": {"sites": {"Mg": {"Vzz_1e21_V_per_m2": -0.55, "asymmetry": 0.0, "Vzz_axis": "along c", "isotope": "25Mg", "quadrupole_coupling_size_MHz": 2.65, "highest_NQR_line_MHz": 0.795}, "Fe": {"Vzz_1e21_V_per_m2": -1.72, "asymmetry": 0.0}, "Pd": {"Vzz_1e21_V_per_m2": 2.06, "asymmetry": 0.0, "isotope": "105Pd", "quadrupole_coupling_size_MHz": 32.9, "highest_NQR_line_MHz": 9.87}}}, "ground_state": {"method": "r²SCAN", "program": "our DFT code", "energy_above_hull_meV_per_atom": 65, "magnetic_order": "antiferromagnetic", "kind_of_order_is_decided_in_this_method": false}, "notes_on_the_results": {"notes": ["At Fe and Pd, a coarser mesh of k-points may change the gradient by up to a quarter, or by 0.04 × 10²¹ V/m² where it is small.", "The remaining notes are on the crystal's structure and ground state.", "The magnetic order is undecided, since the lowest states are too close to rank with confidence."]}, "run_times": {"this_property": ["Our DFT code, r²SCAN single point with electric field gradients, 2 runs (8 atoms, spin-polarised): 14 s (1,536 k-points) and 30 s (3,200 k-points) on 16 vCPUs (AMD EPYC)."]}}